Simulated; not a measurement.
{"defect": "a vacancy of O", "place": "3.4 Å into the amorphous HfO₂ from interface 1, amorphous InGa₃Zn₂O₈ under amorphous HfO₂", "stack": "amorphous HfO₂ on amorphous InGa₃Zn₂O₈", "series": ["the vacancy at site 97 in a stack of amorphous HfO₂ on amorphous InGa₃Zn₂O₈, and in stacks made from the same glass, by the channel's share of In among In and Ga", "the O vacancy in a stack of amorphous HfO₂ on amorphous InGa₃Zn₂O₈, by its depth at interface 1, amorphous InGa₃Zn₂O₈ under amorphous HfO₂"], "model": "The clean cell has 260 atoms and is 11.0 × 11.0 Å in the plane. It repeats 14 Å of amorphous InGa₃Zn₂O₈ and 12 Å of amorphous HfO₂, with no vacuum. The periodic stack has 14 Å of amorphous InGa₃Zn₂O₈ and 12 Å of amorphous HfO₂, with two abrupt interfaces and no hydrogen. Both glasses were melted and quenched together, with walls to keep their cations from mixing, on the learned potential NEP89, and then annealed on the learned potential PET-MAD, while a restraint kept the layers from polarising along the normal. This one was chosen from 8 that r²SCAN relaxed, by their energies, gaps, built-in fields and odd coordinations. It was quenched as InGaZnO₄, and Ga then replaced half of the In, evenly in depth and on the sites with fewer neighbours. r²SCAN aged it by keeping whichever of 601 local disturbances lowered it, and relaxed its atoms and its period at a fixed area. The glass rearranged on that replacement, with atoms moving by up to 2.3 Å, so a site may have other neighbours than in the InGaZnO₄ stack. It is one model of many possible local structures.", "method": "Plane-wave PAW DFT in our DFT code, with waves that fade out about a cutoff of 510 eV and end at 561, the one k-point (¼, ¼, ¼) and 0.01 eV of Gaussian smearing. The meta-GGA r²SCAN and the screened hybrid HSE06 each relaxed all the atoms, at a fixed lattice. The learned potential PET-MAD, which knows no charge, relaxed 40 starts near this site and proposed 12 forms. Rough neutral single points, and then the relaxed states' orbitals, suggested which charges could be stable with the Fermi level between about 0.3 and 4.5 eV on HSE06's scale below. No charge past ±4 was tried, nor past ±2 in a cell that differs from the clean one only by an O atom or an added H. r²SCAN relaxed the likeliest forms, and some that were built by rule, with the charge +2, +1 or 0. In each charge that it held, it also relaxed any new form among the lowest two that another learned potential found from those forms and 32 or more distortions. That search had two rounds, whose starts and forms are counted together, repeats included. The second had more and other distortions, and handed up to twice as many forms to r²SCAN. HSE06 relaxed the lowest of them and further starts, with the charge +2 or 0. Each charge's lowest state was then solved again, in every functional, with a free spin and a search for lower electronic states. A charge counts only if it stays at the defect. Its periodic images are removed by this study's own solution of Komsa and Pasquarello's model, with a Gaussian charge and a fitted dipole between layers of calculated permittivity, lined up at the far atoms. As a check, HSE06 relaxed each state again in a cell of twice the area, without that search. A layer's band edges are calculated apart, in the same functional on a k-mesh, and lined up by the potential at its inner atoms. They are the bulk material's, and lack a thin layer's confinement, though a monolayer's are those of the lone sheet. A crystal's have r²SCAN's shift from spin–orbit coupling, which nothing else has, and a glass's lie in the tails of its bands. No energy has vibrations or temperature.", "known_errors": "Against 10 measured levels of dangling bonds at Si and SiC under SiO₂, HSE06 was 0.58 eV off on average (28% of the gap). That failed our check, as it did no better between like cases than predicting no change. On Si its +1/0 levels were on average 0.31 eV too low (28%), and its 0/−1 levels 0.13 eV too high (12%). On SiC those of a C adatom over a second-layer C, which may not be the measured centre, were 2.01 eV too high (62%). Against 46 measured levels of main-group defects in bulk crystals, placed in the middle of such stacks' channels, HSE06 gave a value for 43, and was 0.13 eV off on average (7% of the gap). That missed our marks, but beat predicting no change between like cases. Against 24 measured levels of transition metals placed likewise, HSE06 was 0.18 eV off on average (13% of the gap). That passed our check. Against 9 measured levels in insulators, which are less surely assigned, HSE06 gave a value for 7, and was 0.54 eV off on average (8% of the insulator's calculated gap), mostly too low. That missed our marks, but beat predicting no change between like cases. Against 36 measured valence offsets at insulators, HSE06 was 0.73 eV off on average (36% of their size), mostly too low. That missed our marks, but beat predicting no change between like cases. HSE06's isotropic hyperfine couplings were a median of 22% from 9 measured ones. That missed our marks, but beat predicting no change between like cases. A 4×4 k-mesh moved r²SCAN's formation energies of seven defects by up to 0.03 eV (about 1%) in a stack on Si that is 12 Å wide, and a Si vacancy's by 0.18 eV (about 5%) in one of 11 Å. The search for forms had one round unless the method says two, and it can miss a lower one, above all in a glass. After one round, a harder search put some charge over 0.1 eV lower in r²SCAN in 18 of 70 random defects, by 0.55 eV on average (19% of those formation energies) and up to 1.3. After two, a third round did so in 8 of 50 others, by 0.47 eV on average (23% of those formation energies) and up to 1.0. A state with fewer than two unpaired electrons had our DFT code's light search for lower electronic states, and its standard one lowered none of 180 such states. In 139 defects, VASP's r²SCAN levels on the same structures differed by 0.02 eV on average (0.8% of the first layer's HSE06 gap).", "notes": ["A cell of twice the area moves HSE06's energy of charge +2 by -0.21 eV, so the values aren't converged to better than that.", "In a cell of twice the area, charge +2 relaxed to other bonds, which is part of its change there.", "No vacancy was annealed. An ionic glass can close up around an ionised one, so charge +2 may reach lower forms, which would raise its levels. In two bulk cells of amorphous IGZO, anneals gained 0.5 to 0.9 eV, though much of that may have been the glass's own ageing.", "None of the other charges that were tried gave HSE06 a deep level in that range. This cell can't show a shallow level.", "The defect may have further levels in its own layer's wider gap, since a charge whose orbital lies in the bands of amorphous InGa₃Zn₂O₈ can't be kept on it here.", "In HSE06 the valence band of amorphous HfO₂ reaches into the gap of amorphous InGa₃Zn₂O₈, to 0.54 eV, so a level or a Fermi level under that lies in that band."], "conventions": "Edges, levels and orbitals count from each functional's own valence edge of amorphous InGa₃Zn₂O₈, where that layer comes nearest to the defect. A formation energy has the Fermi level there, and exchanges atoms with O₂ molecules. Atoms keep their numbers in the clean stack. The near atoms' places count from the defect's centre, with z across the layers. Each is at its periodic image nearest that, so a bond may cross the cell's edge. An IAO charge is an atom's charge in our DFT code's intrinsic atomic orbitals.", "the_site_in_the_clean_stack_in_HSE06": {"atoms": [{"atom": "O97", "bonds_angstrom": ["Hf 2.107", "Hf 2.190", "Hf 2.205", "Hf 2.209"], "bond_angles_degrees": [98.1, 101.9, 102.2, 106.6, 109.9, 136.5], "iao_charge": -0.77}], "distances_between_its_neighbours_angstrom": [3.26, 3.35, 3.41, 3.53, 3.54, 4.09]}, "band_edges_eV": {"HSE06": {"amorphous InGa₃Zn₂O₈": {"valence": 0.0, "conduction": 2.86}, "amorphous HfO₂": {"valence": 0.54, "conduction": 6.09}}, "HISS": {"amorphous InGa₃Zn₂O₈": {"valence": 0.0, "conduction": 3.81}, "amorphous HfO₂": {"valence": 0.58, "conduction": 6.94}}, "TASK": {"amorphous InGa₃Zn₂O₈": {"valence": 0.0, "conduction": 2.71}, "amorphous HfO₂": {"valence": 0.39, "conduction": 5.71}}, "r²SCAN": {"amorphous InGa₃Zn₂O₈": {"valence": 0.0, "conduction": 1.71}, "amorphous HfO₂": {"valence": 0.42, "conduction": 4.87}}}, "lowest held charges as the Fermi level rises through the gap of amorphous InGa₃Zn₂O₈": {"HSE06": ["+2"], "HISS": ["+2"], "TASK": ["+2"], "r²SCAN": ["+2"]}, "charge_states": [{"charge": "+2", "formation_energy_eV": {"HSE06": -3.84, "HISS": -4.81, "r²SCAN": -1.79}, "in_HSE06": {"net_spin_moment_mu_B": 0, "atoms": [{"atom": "Hf163", "bonds_angstrom": {"O202": 1.923, "O252": 2.057, "O88": 2.129, "O127": 2.129, "O223": 2.178, "O194": 2.223}, "iao_charge": 1.54, "iao_charge_in_the_clean_stack": 1.51}, {"atom": "Hf172", "bonds_angstrom": {"O187": 1.975, "O232": 2.042, "O243": 2.049, "O242": 2.059, "O89": 2.07}, "iao_charge": 1.52, "iao_charge_in_the_clean_stack": 1.55}, {"atom": "Hf178", "bonds_angstrom": {"O117": 1.965, "O113": 2.029, "O88": 2.035, "O137": 2.044, "O193": 2.07}, "iao_charge": 1.53, "iao_charge_in_the_clean_stack": 1.55}, {"atom": "Hf179", "bonds_angstrom": {"O190": 2.011, "O128": 2.013, "O193": 2.11, "O127": 2.117, "O187": 2.245, "O140": 2.323, "O129": 2.358}, "iao_charge": 1.52, "iao_charge_in_the_clean_stack": 1.53}, {"atom": "Zn57", "bonds_angstrom": {"O85": 1.87, "O237": 1.888, "O73": 1.904}, "bond_angles_degrees": [99.9, 118.1, 141.8], "iao_charge": 1.51, "iao_charge_in_the_clean_stack": 1.52}, {"atom": "O193", "bonds_angstrom": {"Hf178": 2.07, "Hf179": 2.11, "Hf144": 2.14}, "bond_angles_degrees": [100.7, 101.5, 153.3], "iao_charge": -0.77, "iao_charge_in_the_clean_stack": -0.83}, {"atom": "O89", "bonds_angstrom": {"Hf172": 2.07, "Hf147": 2.152, "Hf174": 2.291}, "bond_angles_degrees": [97.5, 122.6, 137.3], "iao_charge": -0.82, "iao_charge_in_the_clean_stack": -0.81}, {"atom": "Hf173", "bonds_angstrom": {"O136": 2.015, "O139": 2.024, "O229": 2.067, "O210": 2.104, "O64": 2.215, "O243": 2.284}, "iao_charge": 1.55, "iao_charge_in_the_clean_stack": 1.55}], "distances_across_the_defect_angstrom": {"Hf163–Hf172": 3.61, "Hf163–Hf178": 3.69, "Hf163–Hf179": 3.77, "Hf172–Hf179": 3.78, "Hf178–Hf179": 4.07, "Hf172–Hf178": 4.9}, "new_bonds_angstrom": {"O64–Hf173": 2.21, "O89–Hf174": 2.29}, "broken_bonds_angstrom": {"Zn57–O193": 3.07, "O89–Hf173": 2.9}, "largest_move_of_a_host_atom_angstrom": {"within 5 Å": 0.53, "beyond": 0.58}, "included_correction_for_periodic_images_eV": 0.16, "near_atoms_angstrom": {"O193": [-0.67, 1.4, -1.2], "O242": [0.53, -1.59, -1.05], "Hf163": [-0.92, -0.49, 1.87], "O127": [-0.2, 1.5, 1.67], "O187": [2.04, 0.58, 0.85], "Hf179": [0.84, 2.27, -0.01], "O88": [-2.41, 0.14, 0.5], "Hf172": [2.17, -1.26, 0.16], "Hf178": [-2.24, 0.08, -1.53], "O252": [-1.35, -2.25, 0.89], "O128": [1.72, 1.67, -1.71], "O232": [1.22, -2.5, 1.48], "O223": [0.79, -0.28, 3.2], "Hf170": [-0.94, -3.12, -0.89], "Hf144": [0.24, 1.42, -3.13], "O137": [-2.4, -1.94, -1.74], "Hf165": [1.83, 1.44, 2.83], "O113": [-1.5, 0.34, -3.4], "O202": [-2.13, 0.32, 3.13], "O89": [3.23, -1.38, -1.61], "Hf147": [1.62, -2.09, -2.86], "O190": [0.02, 4.06, -0.44], "O194": [-1.0, -2.08, 3.43], "O140": [1.71, 3.33, 1.87], "O117": [-4.05, 0.84, -1.44], "O243": [3.69, -2.47, 0.8], "O129": [2.72, 3.6, -0.5], "O73": [-2.88, 3.68, -0.95], "O237": [-0.38, 3.34, -3.5], "Zn57": [-2.02, 3.74, -2.65], "Hf174": [5.26, -0.36, -1.91], "O139": [-4.78, -3.0, 0.66], "O136": [3.29, -4.42, -1.6], "O210": [-5.17, -2.29, -2.18], "Hf173": [4.92, -3.58, -0.78], "O85": [-3.45, 4.29, -3.72], "O229": [-4.65, -4.68, -1.79], "O64": [4.91, -5.4, 0.47]}}, "change of HSE06's formation energy in a cell of twice the area, eV": -0.21, "higher_forms_without_the_electronic_search": {"r²SCAN": [{"eV_higher": 0.06, "net_spin_moment_mu_B": 0, "new_bonds_angstrom": {"Zn60–O213": 2.23}, "broken_bonds_angstrom": {"Zn57–O193": 2.96, "Zn60–O109": 2.75}}]}}], "to_add_to_HSE06's_formation_energies_eV": {"with O from amorphous HfO₂ that is in equilibrium with the element Hf": -5.2}, "charges_tried_and_not_held": {"HSE06": {"0": "an electron lay in the stack's own empty states, wholly or in part"}, "r²SCAN": {"+1": "an electron lay in the stack's own empty states, wholly or in part", "0": "an electron lay in the stack's own empty states, wholly or in part"}}, "agreement_of_the_functionals": {"formation_energies_of_one_sign": "1 of 1"}, "run_times": ["r²SCAN relaxation in our DFT code, 12 runs (259 to 260 atoms): 203 to 558 s each on 16 vCPUs (AMD EPYC, Intel Xeon).", "search of the defect's forms with the learned potential PET-MAD, 2 runs (259 atoms): 204 to 312 s each on 16 vCPUs (AMD EPYC, Intel Xeon).", "r²SCAN single point with a search for lower states in our DFT code, 2 runs (259 to 260 atoms): 201 to 292 s each on 32 vCPUs (AMD EPYC).", "r²SCAN rough single points on the proposed forms in our DFT code, 4 runs (259 atoms): 73 to 233 s each on 16 vCPUs (AMD EPYC).", "relaxations with a learned potential, and not DFT, 2 runs (259 atoms): 7 to 17 s each on one shared H100.", "HSE06 relaxation in our DFT code (260 atoms): 405 s on 32 vCPUs (AMD EPYC).", "HSE06 single point with a search for lower states in our DFT code (260 atoms): 1,134 s on 32 vCPUs (AMD EPYC).", "HSE06 relaxation in our DFT code (259 atoms): 25 s on one H100.", "HSE06 relaxation in our DFT code, 2 runs (259 to 520 atoms): 54 s each on one H200.", "HSE06 single point with a search for lower states in our DFT code (259 atoms): 64 s on one H100.", "HISS single point with a search for lower states in our DFT code (259 atoms): 80 s on one H200.", "HISS single point with a search for lower states in our DFT code (260 atoms): 1,857 s on 32 vCPUs (Intel Xeon).", "TASK single point with a search for lower states in our DFT code, 2 runs (259 to 260 atoms): 205 to 219 s each on 32 vCPUs (AMD EPYC).", "HSE06 relaxation in our DFT code (519 atoms): 3,340 s on 60 vCPUs (Intel Xeon)."]}